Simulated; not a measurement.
{"formula": "SmIr3B2", "space_group": "P6/mmm", "property": "plasma frequency and Fermi velocity", "method": {"name": "r²SCAN", "program": "Our DFT code and BoltzTraP2 26.3.1", "known_error": "In our tests on 28 metals, its plasma frequencies missed the measured ones by 13% in the median and were mostly too high, most of all in the magnets Fe and FeSn, at 1.7 and 2.6 times the measured."}, "notes": ["BoltzTraP2 interpolated the bands from 209 irreducible k-points. The sums over the Fermi surface are at 300 K, without spin–orbit coupling. The plasma frequency is Drude's, unscreened. All electrons are taken to have one mean free path λ, which isn't calculated. Correlations that make electrons heavier are left out.", "The remaining notes are on the crystal's structure and ground state.", "Sm is calculated as trivalent, with its 4f electrons held in the core, so their moment and levels are left out. Its PAW file is pslibrary's, regenerated with an added f projector that was set by agreement with VASP.", "The ground state's values with spin–orbit coupling are our DFT code's without it, plus the changes that VASP finds in r²SCAN, since our DFT code can't add it with our PAW files that hold 4f electrons in the core."], "structure": {"cell": {"a": 5.48, "c": 3.127}, "sites": [["Sm", "1a", 0, 0, 0], ["Ir", "3g", 0.5, 0, 0.5], ["B", "2c", "1/3", "2/3", 0]], "relaxed_in": "r²SCAN", "starting_structure": "a calculated one from the Materials Project"}, "values": {"plasma_frequency_eV": 4.22, "rms_fermi_velocity_1e5_m_per_s": 5.74, "resistivity_times_mean_free_path_1e-16_ohm_m2": 17.0, "lowest_plasma_frequency_eV": 3.39, "highest_plasma_frequency_eV": 5.52, "resistivity_times_mean_free_path_along_best_axis_1e-16_ohm_m2": 10.3, "resistivity_times_mean_free_path_along_worst_axis_1e-16_ohm_m2": 25.1}, "ground_state": {"method": "r²SCAN", "program": "our DFT code", "energy_above_hull_meV_per_atom": 20, "magnetic_order_without_4f_moments": "none"}, "notes_on_the_results": {"notes": ["The plasma frequency is 3.39 eV in the ab plane and 5.52 along c, with a root mean square of 4.22. On their own k-mesh, these sums have 0.28 states per eV and atom at the Fermi level.", "The resistivity times λ is 25.1 × 10⁻¹⁶ Ω m² in the ab plane and 10.3 along c, with a harmonic mean of 17.0."]}, "run_times": {"this_property": ["Our DFT code, r²SCAN single point with band energies, 3 runs (6 atoms, 637 k-points): from 9 s (bands at 96 k-points) to 16 s (bands at 320 k-points) on 4 vCPUs (AMD EPYC), summing to 34 s.", "BoltzTraP2, band interpolation and Boltzmann transport, 2 runs (6 atoms, 5 bands): 6 s (96 irreducible k-points) and 6 s (209 irreducible k-points) on 4 vCPUs (AMD EPYC).", "Together these used 3.1 vCPU-minutes."]}}